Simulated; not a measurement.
{"formula": "TiNBr", "space_group": "Pmmn", "property": "infrared spectrum", "method": {"name": "r²SCAN+rVV10, from the harmonic vibrations at Γ and the Born charges, with the response to a field in r²SCAN", "program": "dft", "known_error": "In our tests of r²SCAN on 200 measured infrared and Raman lines of 41 crystals, half of the frequencies were within 1.6% and nine in ten within 7%, soft ones worst, but no intensity was compared with a measurement."}, "notes": ["By symmetry, the optical modes are 3Ag + 3B2g + 3B3g, seen in Raman spectra alone; and 2B1u + 2B2u + 2B3u, seen in infrared spectra alone.", "Only a few kinds of bond are examined in naming a mode's motion, so it may also stretch others.", "The lines are at their harmonic, transverse frequencies. Stability away from Γ wasn't calculated. Intensities are areas, averaged over directions and for a mole of the formula as it's written. A relative one has the largest as 100, and is null where symmetry forbids the line. Brackets give the direction of the field that is absorbed. Only the main shares of the kinetic energy are given."], "caution": "Some of these results are doubtful; see the notes after them.", "structure": {"origin_choice": 2, "cell": {"a": 3.354, "b": 3.913, "c": 8.333}, "sites": [["Ti", "2a", 0.25, 0.25, 0.0903], ["N", "2b", 0.25, 0.75, 0.041], ["Br", "2b", 0.25, 0.75, 0.6718]], "relaxed_in": "r²SCAN+rVV10", "starting_structure": "a measured one from the Crystallography Open Database"}, "values": {"infrared_active_lines": 6, "strongest_line_cm-1": 407, "its_intensity_km_per_mol": 3469, "total_intensity_km_per_mol": 7039, "highest_polar_longitudinal_frequency_cm-1": 735, "lines": [{"frequency_cm-1": 70, "symmetry": "B3g", "relative_intensity": null, "raman_active": true, "kinetic_energy": "Br 100%"}, {"frequency_cm-1": 92, "symmetry": "B2u (∥ b)", "relative_intensity": 0, "raman_active": false, "kinetic_energy": "Ti 46%, Br 44%"}, {"frequency_cm-1": 93, "symmetry": "B2g", "relative_intensity": null, "raman_active": true, "kinetic_energy": "Br 100%"}, {"frequency_cm-1": 115, "symmetry": "B3u (∥ a)", "relative_intensity": 15, "raman_active": false, "kinetic_energy": "Ti 57%, Br 41%"}, {"frequency_cm-1": 152, "symmetry": "Ag", "relative_intensity": null, "raman_active": true, "kinetic_energy": "Br 89%"}, {"frequency_cm-1": 212, "symmetry": "B2g", "relative_intensity": null, "raman_active": true, "kinetic_energy": "Ti 100%"}, {"frequency_cm-1": 231, "symmetry": "B3g", "relative_intensity": null, "raman_active": true, "kinetic_energy": "Ti 100%"}, {"frequency_cm-1": 266, "symmetry": "B1u (∥ c)", "relative_intensity": 0, "raman_active": false, "kinetic_energy": "Br 44%, Ti 43%"}, {"frequency_cm-1": 302, "symmetry": "B3u (∥ a)", "relative_intensity": 81, "raman_active": false, "kinetic_energy": "N 88%", "motion": "stretches Ti–N"}, {"frequency_cm-1": 365, "symmetry": "Ag", "relative_intensity": null, "raman_active": true, "kinetic_energy": "Ti 70%, N 19%"}, {"frequency_cm-1": 407, "symmetry": "B2u (∥ b)", "relative_intensity": 100, "raman_active": false, "kinetic_energy": "N 80%, Ti 20%", "motion": "stretches Ti–N"}, {"frequency_cm-1": 446, "symmetry": "Ag", "relative_intensity": null, "raman_active": true, "kinetic_energy": "N 79%, Ti 21%"}, {"frequency_cm-1": 601, "symmetry": "B1u (∥ c)", "relative_intensity": 5, "raman_active": false, "kinetic_energy": "N 77%, Ti 23%", "motion": "stretches Ti–N"}, {"frequency_cm-1": 615, "symmetry": "B2g", "relative_intensity": null, "raman_active": true, "kinetic_energy": "N 100%", "motion": "stretches Ti–N"}, {"frequency_cm-1": 660, "symmetry": "B3g", "relative_intensity": null, "raman_active": true, "kinetic_energy": "N 100%", "motion": "stretches Ti–N"}]}, "ground_state": {"method": "r²SCAN+rVV10", "program": "dft", "energy_above_hull_meV_per_atom": 0, "magnetic_order": "none"}, "notes_on_the_results": {"notes": ["The second strongest line, at 302 cm⁻¹, is 81% as strong as the strongest, so a small error could make them change places.", "The Born charges, as means over directions and each element's atoms, are 5.37 for Ti, −4.31 for N and −1.06 for Br. A line's dipole needn't follow from the mean Born charges, since their principal values run from 2.14 to 7.47 for Ti, from −6.15 to −1.22 for N and from −1.90 to −0.35 for Br.", "The remaining notes are on the crystal's structure and ground state.", "At its size, the gap in r²SCAN+rVV10 is typically 20 to 40% too narrow, by our tests, and can be under half the real one."]}, "run_times": {"this_property": ["r²SCAN+rVV10 finite-difference Γ-point phonons with their ground state (6 atoms, 210 k-points): 20 s on 16 vCPUs (AMD EPYC).", "r²SCAN DFPT permittivity and Born charges with their ground state (6 atoms, 210 k-points, 1,666-point k-mesh for the density and further k-points of its own for the field's response): 2.7 min on 4 vCPUs (Intel Xeon 6975P-C).", "Together these used 16 vCPU-minutes."]}}